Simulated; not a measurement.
{"formula": "Na2NpPuN4", "space_group": "P2/m", "property": "a calculation that gave no result", "of": {"calculation": "a fit to the energies of spin orders", "settings": {"transition": "Curie"}}, "method": {"name": "a fit to the energies of spin orders, for the crystal as relaxed in r²SCAN", "program": "The DFT code for the ground state"}, "notes": ["The remaining notes are on the crystal's structure and ground state.", "A partly filled 5f shell has several states in r²SCAN, and a calculation can end in one that is up to 0.1 eV per atom above the lowest, with another gap and another ranking of the magnetic orders.", "The ground state's moments on neptunium and plutonium are the spins alone, without the orbital moments that spin–orbit coupling brings. The real moments on neptunium and plutonium, and their order, may be quite different, or they may vanish.", "r²SCAN puts the filled 5f levels of neptunium and plutonium too high and the empty ones too low, so the real gap may be much wider than r²SCAN's.", "The ground state's two gaps alone don't show whether spin–orbit coupling has inverted the bands.", "With spin–orbit coupling a gap in r²SCAN is usually too narrow, unless the bands are inverted, so it needn't be nearer the real one than the gap without.", "r²SCAN can choose the wrong magnetic order, or give one to a crystal that really has none."], "caution": "The crystal's structure or ground state is in some doubt; see the notes after the results.", "structure": {"cell": {"a": 5.941, "b": 3.504, "c": 6.008, "beta": 109.49}, "sites": [["Na", "1a", 0, 0, 0], ["Na", "1f", 0, 0.5, 0.5], ["Np", "1e", 0.5, 0.5, 0], ["Pu", "1g", 0.5, 0, 0.5], ["N", "2m", 0.3131, 0, 0.7834], ["N", "2n", 0.3184, 0.5, 0.251]], "relaxed_in": "r²SCAN", "starting_structure": "a calculated one from the Alexandria database"}, "ground_state": {"method": "r²SCAN", "program": "dft", "energy_above_hull_meV_per_atom": 0, "magnetic_order": "ferromagnetic", "kind_of_order_is_decided_in_this_method": false}, "notes_on_the_results": {"notes": ["The calculation in r²SCAN gave no ordering temperature. The couplings were to be fitted to the energies of collinear orders. 16 runs were made, in cells of up to 32 atoms, of which 3 are left out, for moments that changed their sizes or directions. The k-meshes have 36 to 144 points. That leaves too few to fix the couplings, so there are no values. Spins that turn over or change size with their order don't follow a Heisenberg model.", "The remaining notes are on the crystal's structure and ground state.", "The magnetic order is undecided, since the lowest states are too close to rank with confidence."]}, "run_times": {"this_calculation": ["r²SCAN single point, 9 runs (spin-polarised): from 37 s (16 atoms, 80 k-points) to 1.8 min (32 atoms, 36 k-points) on 16 vCPUs (Intel Xeon), summing to 9.0 min.", "r²SCAN single point, 7 runs (spin-polarised): from 46 s (8 atoms, 144 k-points) to 4.1 min (16 atoms, 72 k-points) on 4 vCPUs, summing to 12 min.", "Together these used 3.2 vCPU-hours."]}}